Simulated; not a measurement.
{"formula": "Cu2SeCl2", "space_group": "C2/c", "property": "orbital make-up of the electronic states", "method": {"name": "r²SCAN, with Löwdin's projections of the states", "program": "our DFT code", "known_error": "In our tests on 61 crystals, our DFT code and VASP agreed within 0.05 eV on a centre and 1 point on a share nine times in ten, but another choice of orbitals often changes a share by 10 to 60% of itself, and typically moves a centre by 0.1 eV, or by 0.3 for an early metal's d and 0.7 for a metal's p."}, "notes": ["Our DFT code projects the states on free atoms' orbitals, made orthogonal by Löwdin's method, and our own script averages over energy, so counts and shares are approximate.", "A shell's centre is the mean energy of the middle 80% of its filled states, over all its element's atoms, and its marks are the means around their 10% and 90% points. Its count includes its share of the bonds, so a formally empty shell has one too.", "Energies are from the Fermi level, and states are counted down to −12 eV, or −17 for Se 4p and Cl 3p. A shell may have gaps between its marks, so its centre is a mean and needn't be a level. Weight in a distant band can pull a mark far out, and the centre too.", "Densities of states are of both spins, and are converged to about 5%, except beside narrow peaks and in dips. Those at the Fermi level are averaged over about 0.1 eV, so beside a steep edge they take in its tail.", "The rest of the states lies in shells that aren't named, such as most elements' outer s, or in no orbital, as between the atoms. Most metals' empty p shells aren't projected on, so their neighbours' counts and shares take in part of that weight.", "These states are calculated without spin–orbit coupling, which would split Se 4p.", "The remaining notes are on the crystal's structure and ground state.", "r²SCAN binds monovalent Cu in halides too weakly against divalent Cu and the metal, by 0.3 to 0.5 eV for each Cu atom in our tests against measurement. So it makes the real CuCl, CuBr and CuI unstable, and halides with less Cu too stable."], "structure": {"cell": {"a": 12.042, "b": 5.744, "c": 6.151, "beta": 114.34}, "sites": [["Cu", "8f", 0.1111, 0.2372, 0.0427], ["Se", "4e", 0, 0.0522, 0.25], ["Cl", "8f", 0.1691, 0.4267, 0.7692]], "relaxed_in": "r²SCAN", "starting_structure": "a calculated one from the Alexandria database"}, "values": {"filled_shells": {"Cu 3d": {"electrons_per_atom": 9.6, "centre_eV": -2.43, "lower_mark_eV": -4.2, "upper_mark_eV": -1.3}, "Se 4p": {"electrons_per_atom": 4.5, "centre_eV": -3.51, "lower_mark_eV": -5.8, "upper_mark_eV": -0.8}, "Cl 3p": {"electrons_per_atom": 5.6, "centre_eV": -3.81, "lower_mark_eV": -5.9, "upper_mark_eV": -1.4}}, "states_at_the_fermi_level_per_eV_per_atom": 0.51, "mean_states_per_eV_per_atom_in_ranges_from_the_fermi_level": {"−1.5 to 0 eV": 0.63, "−0.3 to 0 eV": 0.46, "0 to 0.3 eV": 0.58, "0 to 1.5 eV": 0.27}, "shares_at_the_fermi_level_percent": {"Se 4p": 40, "Cu 3d": 38, "Cl 3p": 18, "the rest": 4}, "states_at_the_fermi_level_per_eV_per_atom_of_its_element": {"Cu 3d": 0.48, "Se 4p": 1.02, "Cl 3p": 0.23}}, "ground_state": {"method": "r²SCAN", "program": "our DFT code", "energy_above_hull_meV_per_atom": 34, "magnetic_order": "none"}, "notes_on_the_results": {"notes": ["Within 1.5 eV of the Fermi level the density of states, per eV and atom and averaged over about 0.1 eV, is highest (1.30) at the lower end of that range. Within 1.5 eV of the Fermi level it is lowest (0.018) at the upper end of that range."]}, "run_times": {"this_property": ["Our DFT code, r²SCAN single point with density of states (10 atoms, 7×7×7 k-mesh, 2,028-point k-mesh for the density of states): 61 s on 16 vCPUs (Intel Xeon)."]}}